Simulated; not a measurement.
{"molecule": "GeMe2(OMe)2", "what": "How dimethoxydimethylgermane ionises, takes up an electron and breaks into ions, in the gas", "formula": "C4H12GeO2", "ligands": {"Me": "methyl", "OMe": "methoxo"}, "about": "Each species is calculated as one molecule in vacuum, in its lowest form found. Molecules are chosen to fill series, and some have never been made.", "series": ["The ions of MMe2(OMe)2, in the gas", "The ions of GeMe2X2, in the gas", "The ions of GeMeₙ(OMe)2, in the gas", "The ions of GeMe₄₋ₙ(OMe)ₙ, in the gas", "The ions of GeMe2(OMe)ₙ, in the gas", "Ions by the loss of Me from MMe2(OMe)2, in the gas", "Ions by the loss of Me from GeMe2X2, in the gas", "Ions by the loss of Me from GeMe₄₋ₙ(OMe)ₙ, in the gas", "Ions by the loss of Me from GeMe2(OMe)ₙ, in the gas", "Ions by the loss of OMe from MMe2(OMe)2, in the gas", "Ions by the loss of X from GeMe2X2, in the gas", "Ions by the loss of OMe from GeMeₙ(OMe)2, in the gas", "Ions by the loss of OMe from GeMe₄₋ₙ(OMe)ₙ, in the gas"], "method": {"program": "PySCF 2.15.1, with density fitting. Our own code converges most of its orbitals, by direct minimisation, moves the atoms, and does some of its sums in a faster order.", "structures": "Relaxed in ωB97X-D3(BJ) and def2-TZVP (def2-SVP on C and H past 12 atoms), with core potentials beyond Kr, and with diffuse s and p functions for an anion. Differences of its forces gave the harmonic vibrations. Hirshfeld's charges and spins rest on spherical, spin-restricted Hartree–Fock atoms in their ground configurations, with fractional fillings.", "search": "A neutral's shapes, conformers and spins were searched with the learned potential OrbMol-v2, and then with DFT. Each ion was relaxed in its likely spins, first in def2-SVP, from the neutral's structure, from forms that the potential proposed and, with up to 8 atoms, from stretched and bent ones. It's the lowest form that any start reached, even if its bonds changed. Other isomers weren't searched for, and may lie lower.", "energies": "Differences of single points on those structures, with all electrons and scalar relativity (X2C), in x2c-TZVPPall with diffuse s, p and d functions (on H, x2c-TZVPall with a diffuse s). Each electronic state is the lowest found in ωB97X-D3(BJ), and the other methods start from it. Open shells are unrestricted, and so is a singlet where that was found to lower it. The main method is ωB97M-V, whose VV10 term is added after convergence, and B2GP-PLYP is a double hybrid. Each species has the spin that is lowest in ωB97M-V, unless all three other functionals put another lower. PBE0, and r²SCAN more so, tend to spread a hole or an extra electron too widely, which makes such ions too stable. An anion counts only if it holds its electron, in ωB97M-V and at its own structure, since the energy of one that doesn't depends on the basis.", "CCSD(T)": "On BHandHLYP's determinant of the same state, in x2c-QZVPPall with diffuse s to f functions (on H, x2c-TZVPPall with diffuse s and p). The empty orbitals are cut to the natural ones with fillings over about 10⁻⁴, and MP2 adds the rest. The valence is correlated, with the outer core of groups 1 to 12 and the filled d shell of groups 13 and 14. It isn't extrapolated to a complete basis.", "shared_terms": "Every method's value includes the same spin–orbit shift, from two-component X2C with Boettger's screening, in a split-valence basis, with 30% exact and 70% non-collinear Slater exchange, whose spin part is scaled where a transition metal's spin would otherwise change. In tests that scaling itself lowered a state by up to 0.14 eV (2% of an ionisation energy), and which states had it isn't recorded. The shift can also miss much of a degenerate level's lowering, which matters most in small radicals of heavy metals. Adiabatic values and thresholds are for 0 K, with the same unscaled zero-point energies. Vertical ones have none. An affinity is positive where the anion lies below the neutral.", "neutrals_whose_search_was_refined_in_PBE0-D3(BJ)_in_dft": ["GeMe2(OMe)2", "GeMe(OMe)2", "CH3", "GeMe2(OMe)", "OCH3"]}, "checks_against_measurements": ["On 58 measured vertical ionisation energies of main-group molecules (all closed-shell, and mostly halides, hydrides and organics), ωB97M-V is off by a mean of 0.14 eV (1.3%), which passes the limit of 3% that was set beforehand, as do its trends. It had no case like this one, so this counts as unchecked.", "On 34 measured adiabatic ionisation energies of main-group molecules (mostly small hydrides, halides and alkyls, and none of Ga, In, Sn or Zn), ωB97M-V is off by a mean of 0.16 eV (1.6%), which passes the limit of 3% that was set beforehand, as do its trends. It had no case like this one, so this counts as unchecked.", "On 16 measured thresholds of dissociative ionisation (of halomethanes, three hydrides and three carbonyls), ωB97M-V is off by a mean of 0.25 eV (2.1%), which passes the limit of 3% that was set beforehand, as do its trends. It had no case like this one, so this counts as unchecked.", "Vertical affinities and the other thresholds have no check of their own."], "check_of_the_search": "120 of these molecules, of up to 25 atoms, were drawn at random and calculated again from other starts, with twice the search. Of 63 main-group ones, 59 kept their ionisation energies and adiabatic affinity within 0.05 eV (about 0.5% of an ionisation energy), and in 1 a value changed by over 0.2 eV or only one search found the ion. Of 57 with a transition metal, 54 kept their ionisation energies and adiabatic affinity within 0.05 eV (about 0.5% of an ionisation energy), and in none a value changed by over 0.2 eV or only one search found the ion.", "check_in_a_second_code": "Psi4 1.11 repeated ωB97M-V's single points for 56 small molecules drawn at random, from its own first guess and with no search for the electronic state. Of 99 adiabatic ionisation energies and affinities, 88 agree within 0.02 eV (about 0.2% of an ionisation energy, or 1% of an affinity), and 9 differ by over 0.1 eV. In 8 of those Psi4's total energies are the higher, as they would be if it stopped in a higher state. The median difference is 0.3 meV. ", "ionisation": {"vertical_ionisation_energy": {"eV": {"ωB97M-V": 9.82, "PBE0-D3(BJ)": 9.39, "r²SCAN-D4": 9.05, "B2GP-PLYP-D3(BJ)": 9.82, "CCSD(T)": 9.98}, "agreement": "They agree on its sign, and span 0.93 eV (9% of ωB97M-V's).", "of_which_eV": {"spin–orbit": 0.0}}, "adiabatic_ionisation_energy": {"eV": {"ωB97M-V": 9.01, "PBE0-D3(BJ)": 8.85, "r²SCAN-D4": 8.77, "B2GP-PLYP-D3(BJ)": 9.11, "CCSD(T)": 9.22}, "agreement": "They agree on its sign, and span 0.45 eV (5% of ωB97M-V's).", "of_which_eV": {"zero-point": -0.07, "spin–orbit": 0.0}}, "the_ion's_relaxation_from_the_neutral's_structure_in_ωB97M-V_eV": -0.73, "the_orbital_that_is_emptied_in_ωB97M-V": {"percent_on": {"O 2p": 71, "C 2p": 13, "H 1s": 13}, "rms_radius_Å": 2.0, "without_that_electron_it_is_a": "doublet"}}, "attachment": {"notes": ["At the neutral's structure, GeMe2(OMe)2⁻ isn't bound in these calculations, so no vertical affinity is given.", "No form of GeMe2(OMe)2⁻ was found that holds its electron and lies less than 1 eV above GeMe2(OMe)2, in ωB97X-D3(BJ) and without zero-point energy."]}, "breaking": {"a_threshold_is": "The least energy that an electron has to bring, for two parts at rest in their lowest forms. An ion can appear later than that, since no barrier or rate of breaking is calculated, and attachment happens only at the molecule's resonances, which aren't calculated either. A negative threshold means that the step gives out energy. To break a bond into neutrals or an ion pair, an electron usually has to excite the molecule first, which can take several eV more than the energy given. Only the breaks that are listed were calculated, and another, such as one within a ligand or the loss of H2 or HX, may need less.", "breaks": [{"parts": [{"species": "GeMe(OMe)2", "name": "dimethoxo(methyl)germanium", "spins": {"GeMe(OMe)2": "doublet", "GeMe(OMe)2⁺": "singlet", "GeMe(OMe)2⁻": "singlet"}, "in_ωB97M-V_eV": {"adiabatic ionisation energy": 6.58, "adiabatic electron affinity": 2.04}}, {"species": "CH3", "name": "methyl radical", "spins": {"CH3": "doublet", "CH3⁺": "singlet", "CH3⁻": "singlet"}, "in_ωB97M-V_eV": {"adiabatic ionisation energy": 9.74, "adiabatic electron affinity": 0.05}}], "thresholds": [{"bond dissociation energy at 0 K": "GeMe2(OMe)2 → GeMe(OMe)2 + CH3", "eV": {"ωB97M-V": 3.45, "PBE0-D3(BJ)": 3.34, "r²SCAN-D4": 3.13, "B2GP-PLYP-D3(BJ)": 3.41, "CCSD(T)": 3.52}, "agreement": "They agree on its sign, and span 0.39 eV (11% of ωB97M-V's).", "of_which_eV": {"zero-point": -0.21, "spin–orbit": 0.0}}, {"dissociative ionisation": "e⁻ + GeMe2(OMe)2 → GeMe(OMe)2⁺ + CH3 + 2 e⁻", "eV": {"ωB97M-V": 10.03, "PBE0-D3(BJ)": 9.95, "r²SCAN-D4": 9.81, "B2GP-PLYP-D3(BJ)": 9.92, "CCSD(T)": 10.05}, "agreement": "They agree on its sign, and span 0.24 eV (2% of ωB97M-V's).", "of_which_eV": {"zero-point": -0.17, "spin–orbit": 0.0}, "dissociation_energy_of_GeMe2(OMe)2⁺_into_these_in_ωB97M-V_eV": 1.02}, {"dissociative ionisation": "e⁻ + GeMe2(OMe)2 → GeMe(OMe)2 + CH3⁺ + 2 e⁻", "eV": {"ωB97M-V": 13.19, "PBE0-D3(BJ)": 13.33, "r²SCAN-D4": 13.29, "B2GP-PLYP-D3(BJ)": 13.18, "CCSD(T)": 13.33}, "agreement": "They agree on its sign, and span 0.15 eV (1% of ωB97M-V's).", "of_which_eV": {"zero-point": -0.17, "spin–orbit": 0.0}, "dissociation_energy_of_GeMe2(OMe)2⁺_into_these_in_ωB97M-V_eV": 4.17}, {"dissociative attachment": "e⁻ + GeMe2(OMe)2 → GeMe(OMe)2⁻ + CH3", "eV": {"ωB97M-V": 1.41, "PBE0-D3(BJ)": 1.45, "r²SCAN-D4": 1.25, "B2GP-PLYP-D3(BJ)": 1.47, "CCSD(T)": 1.49}, "agreement": "They agree on its sign, and span 0.24 eV (17% of ωB97M-V's).", "of_which_eV": {"zero-point": -0.28, "spin–orbit": 0.0}}, {"dissociative attachment": "e⁻ + GeMe2(OMe)2 → GeMe(OMe)2 + CH3⁻", "eV": {"ωB97M-V": 3.4, "PBE0-D3(BJ)": 3.41, "r²SCAN-D4": 3.26, "B2GP-PLYP-D3(BJ)": 3.46, "CCSD(T)": 3.47}, "agreement": "They agree on its sign, and span 0.21 eV (6% of ωB97M-V's).", "of_which_eV": {"zero-point": -0.24, "spin–orbit": 0.0}}, {"ion pair": "e⁻ + GeMe2(OMe)2 → GeMe(OMe)2⁺ + CH3⁻ + e⁻", "eV": {"ωB97M-V": 9.98, "PBE0-D3(BJ)": 10.02, "r²SCAN-D4": 9.94, "B2GP-PLYP-D3(BJ)": 9.96, "CCSD(T)": 10.0}, "agreement": "They agree on its sign, and span 0.08 eV (1% of ωB97M-V's).", "of_which_eV": {"zero-point": -0.2, "spin–orbit": 0.0}}]}, {"parts": [{"species": "GeMe2(OMe)", "name": "methoxodimethylgermanium", "spins": {"GeMe2(OMe)": "doublet", "GeMe2(OMe)⁺": "singlet", "GeMe2(OMe)⁻": "singlet"}, "in_ωB97M-V_eV": {"adiabatic ionisation energy": 6.29, "adiabatic electron affinity": 1.56}}, {"species": "OCH3", "name": "methoxy radical", "spins": {"OCH3": "doublet", "OCH3⁺": "singlet", "OCH3⁻": "singlet"}, "in_ωB97M-V_eV": {"adiabatic ionisation energy, to OCH3⁺ (rearranged)": 7.17, "adiabatic electron affinity": 1.46}, "notes": ["OCH3⁺ has 1 stretched or broken C–H bond (1.89 Å) and 1 new O–H contact at a bonding distance (0.98 Å).", "In the search's def2-SVP, the lowest form with the neutral's bonds is a triplet 3.5 eV higher, which may not be a minimum."]}], "thresholds": [{"bond dissociation energy at 0 K": "GeMe2(OMe)2 → GeMe2(OMe) + OCH3", "eV": {"ωB97M-V": 4.0, "PBE0-D3(BJ)": 3.81, "r²SCAN-D4": 3.76, "B2GP-PLYP-D3(BJ)": 4.09, "CCSD(T)": 4.19}, "agreement": "They agree on its sign, and span 0.43 eV (11% of ωB97M-V's).", "of_which_eV": {"zero-point": -0.18, "spin–orbit": 0.0}}, {"dissociative ionisation": "e⁻ + GeMe2(OMe)2 → GeMe2(OMe)⁺ + OCH3 + 2 e⁻", "eV": {"ωB97M-V": 10.29, "PBE0-D3(BJ)": 10.14, "r²SCAN-D4": 10.16, "B2GP-PLYP-D3(BJ)": 10.36, "CCSD(T)": 10.51}, "agreement": "They agree on its sign, and span 0.37 eV (4% of ωB97M-V's).", "of_which_eV": {"zero-point": -0.15, "spin–orbit": 0.0}, "dissociation_energy_of_GeMe2(OMe)2⁺_into_these_in_ωB97M-V_eV": 1.28}, {"dissociative ionisation": "e⁻ + GeMe2(OMe)2 → GeMe2(OMe) + OCH3⁺ (rearranged) + 2 e⁻", "eV": {"ωB97M-V": 11.17, "PBE0-D3(BJ)": 11.18, "r²SCAN-D4": 11.2, "B2GP-PLYP-D3(BJ)": 11.26, "CCSD(T)": 11.34}, "agreement": "They agree on its sign, and span 0.17 eV (2% of ωB97M-V's).", "of_which_eV": {"zero-point": -0.07, "spin–orbit": 0.0}, "dissociation_energy_of_GeMe2(OMe)2⁺_into_these_in_ωB97M-V_eV": 2.16}, {"dissociative attachment": "e⁻ + GeMe2(OMe)2 → GeMe2(OMe)⁻ + OCH3", "eV": {"ωB97M-V": 2.44, "PBE0-D3(BJ)": 2.38, "r²SCAN-D4": 2.32, "B2GP-PLYP-D3(BJ)": 2.61, "CCSD(T)": 2.62}, "agreement": "They agree on its sign, and span 0.30 eV (12% of ωB97M-V's).", "of_which_eV": {"zero-point": -0.26, "spin–orbit": 0.0}}, {"dissociative attachment": "e⁻ + GeMe2(OMe)2 → GeMe2(OMe) + OCH3⁻", "eV": {"ωB97M-V": 2.54, "PBE0-D3(BJ)": 2.44, "r²SCAN-D4": 2.37, "B2GP-PLYP-D3(BJ)": 2.59, "CCSD(T)": 2.65}, "agreement": "They agree on its sign, and span 0.28 eV (11% of ωB97M-V's).", "of_which_eV": {"zero-point": -0.21, "spin–orbit": 0.0}}, {"ion pair": "e⁻ + GeMe2(OMe)2 → GeMe2(OMe)⁺ + OCH3⁻ + e⁻", "eV": {"ωB97M-V": 8.83, "PBE0-D3(BJ)": 8.76, "r²SCAN-D4": 8.77, "B2GP-PLYP-D3(BJ)": 8.86, "CCSD(T)": 8.97}, "agreement": "They agree on its sign, and span 0.21 eV (2% of ωB97M-V's).", "of_which_eV": {"zero-point": -0.18, "spin–orbit": 0.0}}]}], "notes": ["In ωB97M-V the lowest dissociative ionisation here is e⁻ + GeMe2(OMe)2 → GeMe(OMe)2⁺ + CH3 + 2 e⁻, at 10.03 eV. It's the lowest in the other methods too.", "In ωB97M-V the lowest dissociative attachment here is e⁻ + GeMe2(OMe)2 → GeMe(OMe)2⁻ + CH3, at 1.41 eV. It's the lowest in the other methods too."]}, "structures": [{"species": "GeMe2(OMe)2", "spin": "singlet", "in_ωB97X-D3(BJ)": {"parts": [{"part": "Ge", "count": 1, "Hirshfeld_charge_e": 0.52}, {"part": "Me", "count": 2, "distances_Å": {"Ge–C": 1.933}, "Hirshfeld_charge_e": -0.05}, {"part": "OMe", "count": 2, "distances_Å": {"Ge–O": 1.783}, "Hirshfeld_charge_e": -0.21}], "angles_degrees": {"C–Ge–C": [117], "C–Ge–O": [105, 112], "O–Ge–O": [107]}, "zero_point_energy_eV": 4.306, "atoms_Å": "Ge 0.000 0.000 0.000; C 1.397 1.239 -0.498; H 2.020 0.801 -1.292; H 2.034 1.472 0.367; H 0.955 2.170 -0.880; C 0.542 -1.752 0.608; H 1.212 -1.657 1.475; H -0.339 -2.333 0.913; H 1.069 -2.293 -0.192; C -2.204 -0.907 -1.366; O -1.044 -0.101 -1.442; H -2.851 -0.623 -0.516; H -2.780 -0.779 -2.297; H -1.956 -1.980 -1.264; C -1.592 1.918 1.152; O -1.003 0.644 1.326; H -2.197 1.972 0.229; H -0.833 2.722 1.112; H -2.253 2.118 2.011"}}, {"species": "GeMe2(OMe)2⁺", "spin": "doublet", "⟨S²⟩_in_ωB97M-V": 0.75, "starts_relaxed": {"by the learned potential": 28, "by DFT": 3}, "in_ωB97X-D3(BJ)": {"parts": [{"part": "Ge", "count": 1, "Hirshfeld_charge_e": 0.6, "Hirshfeld_spin": 0.01}, {"part": "Me", "count": 2, "distances_Å": {"Ge–C": 1.915}, "Hirshfeld_charge_e": 0.06, "Hirshfeld_spin": 0.01}, {"part": "OMe", "count": 1, "distances_Å": {"Ge–O": 2.016}, "Hirshfeld_charge_e": 0.36, "Hirshfeld_spin": 0.95}, {"part": "OMe", "count": 1, "distances_Å": {"Ge–O": 1.739}, "Hirshfeld_charge_e": -0.09, "Hirshfeld_spin": 0.0}], "angles_degrees": {"C–Ge–C": [125], "C–Ge–O": [98, 99, 111, 117], "O–Ge–O": [100]}, "zero_point_energy_eV": 4.238, "atoms_Å": "Ge 0.000 0.000 0.000; C -1.578 -0.719 0.812; H -1.429 -0.759 1.901; H -2.451 -0.087 0.596; H -1.760 -1.738 0.441; C 1.657 -0.930 -0.220; H 2.081 -1.114 0.778; H 2.359 -0.307 -0.792; H 1.501 -1.893 -0.726; C -0.426 1.059 -2.765; O -0.582 -0.020 -1.930; H 0.144 0.701 -3.654; H -1.430 1.265 -3.209; H 0.020 1.941 -2.285; C -0.734 2.580 0.740; O 0.270 1.705 0.204; H -0.269 3.566 0.874; H -1.098 2.226 1.717; H -1.588 2.680 0.050"}}], "run_times": ["ωB97X-D3(BJ) relaxations of a neutral species, with its vibrations, and its single points in four functionals and with spin–orbit coupling, and its ions at that structure, its Hartree–Fock orbitals and its dipole in small fields, in PySCF, 2 runs (15 to 19 atoms): 772 to 788 s each on 8 vCPUs (AMD EPYC).", "CCSD(T) in a quadruple-zeta basis, in PySCF, 9 runs (15 to 19 atoms): 470 to 10,734 s each on 32 vCPUs (AMD EPYC).", "search over the ions' shapes, conformers and spins, with the learned potential OrbMol-v2, 5 runs (4 to 19 atoms): 24 to 132 s each on 4 vCPUs (AMD EPYC).", "ωB97X-D3(BJ) relaxations of a cation, with its vibrations, and its single points in four functionals and with spin–orbit coupling, in PySCF, 2 runs (15 to 19 atoms): 819 to 1,403 s each on 8 vCPUs (AMD EPYC, Intel Xeon).", "ωB97X-D3(BJ) relaxations of an anion, in PySCF (19 atoms): 493 s on 8 vCPUs (AMD EPYC).", "ωB97X-D3(BJ) relaxations of an anion, with its vibrations, and its single points in four functionals and with spin–orbit coupling, in PySCF (15 atoms): 792 s on 8 vCPUs (Intel Xeon).", "ωB97X-D3(BJ) relaxations of a neutral species, with its vibrations, and its single points in four functionals and with spin–orbit coupling, and its ions at that structure, its Hartree–Fock orbitals and its dipole in small fields, in PySCF, 3 runs (4 to 14 atoms): 35 to 817 s each on 4 vCPUs (AMD EPYC).", "CCSD(T) in a quadruple-zeta basis, in PySCF, 6 runs (4 to 5 atoms): 9 to 30 s each on 4 vCPUs (AMD EPYC).", "ωB97X-D3(BJ) relaxations of a cation, with its vibrations, and its single points in four functionals and with spin–orbit coupling, in PySCF, 3 runs (4 to 14 atoms): 17 to 510 s each on 4 vCPUs (AMD EPYC).", "ωB97X-D3(BJ) relaxations of an anion, with its vibrations, and its single points in four functionals and with spin–orbit coupling, in PySCF, 3 runs (4 to 14 atoms): 29 to 673 s each on 4 vCPUs (AMD EPYC).", "CCSD(T) in a quadruple-zeta basis, in PySCF, 6 runs (14 atoms): 270 to 1,906 s each on 16 vCPUs (AMD EPYC, Intel Xeon)."]}